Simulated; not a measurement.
{"what": "The passage of one Au atom through monolayer InSe with no defect.", "series": ["Metals through monolayer InSe with no defect (the metal changes)", "Au through openings in monolayer InSe (the opening changes)", "Au through sheets with no defect (the sheet changes)"], "method": "Plane-wave PAW DFT in our DFT code, with a smooth cutoff about 450 eV, Gaussian smearing of 0.01 eV, a dipole correction and a search for lower electronic states at each minimum and top. Structures, and every value that names no other method, are from r²SCAN+rVV10 on Γ alone, at its own lattice constant. The values of HSE06+rVV10, rev-vdW-DF2, RPBE are single points at those structures, and not their own minima or saddles. HSE06's rVV10 has our DFT code's own fitted damping. RPBE has no dispersion. Each value under energies includes the change that r²SCAN+rVV10 gave on a Γ-centred 3×3 k-mesh. The periodic cell is neutral, with one guest, and the sheet free-standing, with no substrate, metal film or field. Energies are static, with no zero-point or thermal terms, and with collinear spin and no spin–orbit coupling.", "search": "The learned potential PET-MAD-S 1.6 proposed the structures: it dropped the atom on up to ten spots of each face (or of one, where they're alike) and put it at 16 random places in the sheet, all within 2.9 Å of the cell's middle, and relaxed 4 ways through, of which 1 had its minima relaxed in DFT. The minima and tops given here were then relaxed in r²SCAN+rVV10, with every atom free and the cell fixed, the tops by a climbing elastic band. The atom was also dropped on any of the usual sites that those lacked in r²SCAN+rVV10 itself. The path is the lowest over all those hops, which may be joined through copies by symmetry. Hops that looked far lower than the highest weren't climbed. No path was tried on which the atom stays behind in place of one of the sheet's, so a lower route may exist. The landings and the path were chosen on the coarser k-mesh. In choosing the deepest minimum, one more within 0.15 eV of the lowest was also compared on the finer one.", "lab_check": "The barriers are unchecked, as we found no measured one for a metal's passage through a known opening. Against related measurements, mostly on supported sheets or bulk crystals, r²SCAN+rVV10 missed two of our marks. Taking a top under the free atom's energy plus 0.3 eV as passable, it gave 4 of 5 reported outcomes (3 of them inferred with DFT's help), but not the only one that was blocked, Au at bilayer silica. For K on graphene it gave a binding 46% (0.46 eV) stronger, and a height just over 7% lower, than those on graphite, against marks of 25% and 7%. It met our marks on 6 bond lengths in graphene's holes (1.2% off on average; 4 are EXAFS fits of N-doped carbon powders) and on adatoms' sites and magnetism (5 of 6 right, but not Co's site).", "known_errors": "The search can miss a lower path or minimum. A second one, with other random starts and twice the effort, moved 5 of 58 random cases' barriers by over 0.1 eV: one down by 0.4 eV (53%), and four up by 8 to 14%. Another learned potential led DFT to a barrier over 0.1 eV lower in 2 of 27 (by 4 to 5%), and to such a deeper minimum in 1 of 28 (by 7% of its binding). Cells about twice as large moved 10 barriers by 0.05 eV on average (1.5% of their mean, but 45% of the smallest), and their binding energies by up to 7%, though the cases that depend most on the k-mesh weren't among them. In 4 cases VASP, on the same structures, differed by up to 0.02 eV in the barrier (at most 8%) and up to 0.13 eV in the binding energy (29% of that one).", "definitions": "A minimum counts if the guest has pulled none of the sheet's atoms from its place, or else only where no other was found. A landing is the lowest such one that an atom dropped from that side relaxed into, which can lie within the sheet, or at which the proposed paths stopped at over 3.2 Å from the middle on that side, if the way from there has the same top. A barrier is the path's top over that landing, so it leaves out the energy to get away again afterwards. The binding energy is the free atom's and the empty sheet's, less that of the deepest minimum that counts, which needn't lie on the path. A height is over the sheet's middle plane, as that lies about the atom. The solid metal is fcc Au. An atom is out of its place if it has lost over half of its bonds or, except at a landing, if the guest has taken its site. Such exchanges weren't searched for, and can lie much deeper.", "doubts": ["Some of these results are doubtful; see the notes after them."], "empty_sheet": {"cell": "In32Se32", "unstrained_lattice_constant_A": 4.007, "faces_are_alike": true, "widest_straight_channel_radius_to_the_nuclei_A": 2.31, "cell_moment_muB": {"r²SCAN+rVV10": 0.0, "HSE06+rVV10": 0.0, "rev-vdW-DF2": 0.0, "RPBE": 0.0}, "highest_filled_and_lowest_empty_level_from_the_upper_vacuum_eV": {"r²SCAN+rVV10": [-6.32, -4.19], "HSE06+rVV10": [-6.59, -4.11]}}, "free_atom_moment_muB": {"r²SCAN+rVV10": 1.0, "HSE06+rVV10": 1.0, "rev-vdW-DF2": 1.0, "RPBE": 1.0}, "outcome": "A trap lies on the path, out of which the atom has to climb about 1.4 eV in r²SCAN+rVV10, more than the barrier from above.", "energies": {"barrier_from_above_eV": {"r²SCAN+rVV10": 0.36, "HSE06+rVV10": 0.41, "rev-vdW-DF2": 0.49, "RPBE": 0.78}, "binding_energy_eV": {"r²SCAN+rVV10": 2.23, "HSE06+rVV10": 1.95, "rev-vdW-DF2": 1.98, "RPBE": 1.29}, "top_over_the_free_atom_eV": {"r²SCAN+rVV10": -0.68, "HSE06+rVV10": -0.49, "rev-vdW-DF2": -0.55, "RPBE": 0.41}, "top_over_the_deepest_minimum_eV": {"r²SCAN+rVV10": 1.55, "HSE06+rVV10": 1.45, "rev-vdW-DF2": 1.43, "RPBE": 1.69}, "deepest_minimum_over_the_solid_metal_eV": {"r²SCAN+rVV10": 1.58}, "top_over_the_solid_metal_eV": {"r²SCAN+rVV10": 3.14}}, "agreement": {"barrier_from_above": "The 4 functionals span 0.42 eV (117% of r²SCAN+rVV10's value), and agree on the sign.", "binding_energy": "The 4 functionals span 0.94 eV (42% of r²SCAN+rVV10's value), and agree on the sign.", "top_over_the_free_atom": "The 4 functionals span 1.09 eV (160% of r²SCAN+rVV10's value), and differ in sign."}, "landing_from_above": {"height_A": 4.3, "nearest_neighbours_A": {"Se": [2.79, 2.79, 2.8]}, "guest_hirshfeld_moment_muB": 0.45, "guest_bader_charge_e": -0.06, "largest_move_of_a_sheet_atom_A": 0.04, "cell_moment_muB": {"r²SCAN+rVV10": 1.0, "HSE06+rVV10": 1.0, "rev-vdW-DF2": 1.0, "RPBE": 1.0}, "highest_filled_and_lowest_empty_level_from_the_upper_vacuum_eV": {"r²SCAN+rVV10": [-5.05, -4.64], "HSE06+rVV10": [-5.04, -4.46]}}, "deepest_minimum": {"height_A": -0.0, "nearest_neighbours_A": {"In": [2.71, 2.71, 2.71, 2.71, 2.71, 2.71]}, "guest_hirshfeld_moment_muB": 0.08, "guest_bader_charge_e": -1.04, "sheet_bonds_opened": ["In–In from 2.79 to 3.53 Å", "In–In from 2.79 to 3.54 Å", "In–In from 2.79 to 3.56 Å"], "largest_move_of_a_sheet_atom_A": 0.89, "cell_moment_muB": {"r²SCAN+rVV10": 1.0, "HSE06+rVV10": 1.0, "rev-vdW-DF2": 1.0, "RPBE": 1.0}, "highest_filled_and_lowest_empty_level_from_the_upper_vacuum_eV": {"r²SCAN+rVV10": [-5.22, -4.79], "HSE06+rVV10": [-5.42, -4.67]}}, "top_of_the_path": {"height_A": 2.79, "nearest_neighbours_A": {"Se": [2.63, 2.63, 2.63], "In": [2.75, 2.75, 2.75]}, "guest_hirshfeld_moment_muB": 0.17, "guest_bader_charge_e": -0.27, "largest_move_of_a_sheet_atom_A": 0.33, "cell_moment_muB": {"r²SCAN+rVV10": 1.0, "HSE06+rVV10": 1.0, "rev-vdW-DF2": 1.0, "RPBE": 1.0}, "about_the_moments": "On the finer k-mesh r²SCAN+rVV10 gives the cell 0.78 μB, so these moments, and the splitting of any levels, come partly from the coarser one.", "highest_filled_and_lowest_empty_level_from_the_upper_vacuum_eV": {"r²SCAN+rVV10": [-4.72, -4.46], "HSE06+rVV10": [-4.78, -4.33]}, "energy_of_bending_the_sheet_alone_eV": 0.77}, "path": {"about": "From above to below, in r²SCAN+rVV10, without the finer mesh. Energies count from the landing from above, and the images' include the smearing's entropy.", "steps": [{"minimum_eV": 0.0, "height_A": 4.3, "nearest_neighbours_A": {"Se": [2.79, 2.79, 2.8]}}, {"hop": "climbed", "top_eV": 0.31, "images_height_A": [4.3, 3.67, 2.79, 2.16, 2.19], "images_eV": [0.0, 0.2, 0.31, 0.25, 0.19], "images_cell_moment_muB": [1.0, 1.0, 1.0, 1.0, 1.0]}, {"minimum_eV": 0.19, "height_A": 2.19, "nearest_neighbours_A": {"Se": [2.54, 2.75], "In": [2.61, 2.71, 2.73]}}, {"hop": "climbed", "top_eV": 0.3, "images_height_A": [2.19, 2.14, 1.51, 0.78, 0.24, -0.0], "images_eV": [0.19, 0.25, 0.3, -0.12, -0.88, -1.07], "images_cell_moment_muB": [1.0, 1.0, 1.0, 1.0, 1.0, 1.0]}, {"minimum_eV": -1.07, "height_A": -0.0, "nearest_neighbours_A": {"In": [2.76, 2.76, 2.76, 2.76, 2.76, 2.76]}}, {"hop": "a copy of another by symmetry", "top_eV": 0.3, "images_height_A": [0.0, -0.24, -0.78, -1.51, -2.14, -2.19], "images_eV": [-1.07, -0.88, -0.12, 0.3, 0.25, 0.19], "images_cell_moment_muB": [1.0, 1.0, 1.0, 1.0, 1.0, 1.0]}, {"minimum_eV": 0.19, "height_A": -2.19, "nearest_neighbours_A": {"Se": [2.54, 2.75], "In": [2.61, 2.71, 2.73]}}, {"hop": "a copy of another by symmetry", "top_eV": 0.31, "images_height_A": [-2.19, -2.16, -2.79, -3.67, -4.3], "images_eV": [0.19, 0.25, 0.31, 0.2, 0.0], "images_cell_moment_muB": [1.0, 1.0, 1.0, 1.0, 1.0]}, {"minimum_eV": 0.0, "height_A": -4.3, "nearest_neighbours_A": {"Se": [2.79, 2.79, 2.8]}}]}, "structures": {"about": "Cartesian positions in Å, from r²SCAN+rVV10, of the guest and of 24 of the sheet's atoms about its way.", "cell": [[16.03, 0.0, 0.0], [-8.015, 13.882, 0.0], [0.0, 0.0, 19.0]], "empty": ["In 0.00 2.31 1.39", "In 0.00 2.31 -1.39", "Se 2.00 1.16 2.67", "Se 2.00 1.16 -2.67", "Se 0.00 4.63 2.67", "Se 0.00 4.63 -2.67", "In 2.00 -1.16 1.39", "In 2.00 -1.16 -1.39", "Se 4.01 -2.31 2.67", "Se 4.01 -2.31 -2.67", "In 4.01 2.31 1.39", "In 4.01 2.31 -1.39", "Se -4.01 -2.31 2.67", "Se -4.01 -2.31 -2.67", "In -4.01 2.31 1.39", "In -4.01 2.31 -1.39", "Se -2.00 1.16 2.67", "Se -2.00 1.16 -2.67", "In 0.00 -4.63 1.39", "In 0.00 -4.63 -1.39", "In -2.00 -1.16 1.39", "In -2.00 -1.16 -1.39", "Se 0.00 -2.31 2.67", "Se 0.00 -2.31 -2.67"], "landing_from_above": ["Au 0.00 0.00 4.30", "In 0.00 2.33 1.38", "In 0.00 2.32 -1.41", "Se 1.98 1.14 2.69", "Se 2.01 1.16 -2.67", "Se 0.00 4.63 2.67", "Se 0.00 4.63 -2.67", "In 2.02 -1.16 1.38", "In 2.01 -1.16 -1.41", "Se 4.01 -2.31 2.67", "Se 4.01 -2.32 -2.67", "In 4.02 2.32 1.40", "In 4.02 2.32 -1.40", "Se -4.01 -2.31 2.67", "Se -4.01 -2.32 -2.67", "In -4.02 2.32 1.40", "In -4.02 2.32 -1.40", "Se -1.98 1.14 2.69", "Se -2.01 1.16 -2.67", "In 0.00 -4.64 1.40", "In 0.00 -4.64 -1.40", "In -2.02 -1.16 1.38", "In -2.01 -1.16 -1.41", "Se 0.00 -2.28 2.69", "Se 0.00 -2.32 -2.67"], "deepest_minimum": ["Au 2.01 1.16 0.00", "In 0.23 2.18 1.76", "In 0.23 2.18 -1.77", "Se 2.00 1.16 3.55", "Se 2.00 1.15 -3.56", "Se 0.00 4.64 2.68", "Se 0.00 4.64 -2.68", "In 2.00 -0.90 1.77", "In 2.01 -0.90 -1.77", "Se 4.03 -2.32 2.68", "Se 4.03 -2.32 -2.68", "In 3.78 2.18 1.78", "In 3.78 2.18 -1.78", "Se -4.01 -2.31 2.67", "Se -4.01 -2.31 -2.66", "In -3.99 2.33 1.39", "In -4.00 2.33 -1.39", "Se -2.02 1.15 2.68", "Se -2.02 1.14 -2.68", "In 0.02 -4.63 1.39", "In 0.02 -4.62 -1.39", "In -2.00 -1.16 1.39", "In -2.00 -1.15 -1.39", "Se -0.02 -2.32 2.68", "Se -0.02 -2.32 -2.68"], "top_of_the_path": ["Au 0.00 0.00 2.89", "In 0.00 2.39 1.53", "In 0.00 2.33 -1.27", "Se 2.28 1.32 2.75", "Se 1.97 1.14 -2.56", "Se 0.00 4.70 2.75", "Se 0.00 4.60 -2.63", "In 2.07 -1.20 1.53", "In 2.02 -1.17 -1.26", "Se 4.07 -2.35 2.75", "Se 3.98 -2.30 -2.63", "In 4.17 2.41 1.28", "In 4.05 2.34 -1.48", "Se -4.07 -2.35 2.75", "Se -3.98 -2.30 -2.63", "In -4.17 2.41 1.28", "In -4.05 2.34 -1.48", "Se -2.28 1.31 2.75", "Se -1.97 1.14 -2.56", "In 0.00 -4.81 1.28", "In 0.00 -4.68 -1.48", "In -2.07 -1.20 1.53", "In -2.02 -1.17 -1.26", "Se 0.00 -2.63 2.75", "Se 0.00 -2.28 -2.56"]}, "notes_on_the_results": {"doubts": ["The finer k-mesh moved r²SCAN+rVV10's barrier from 0.30 to 0.36 eV, so it probably depends on the cell's size too."]}, "run_times": ["relaxation with r²SCAN+rVV10 in our DFT code (4 atoms): 9 s on 8 vCPUs (AMD EPYC).", "starting structures, relaxed by the learned potential PET-MAD-S 1.6 (64 atoms): 29 s on 4 vCPUs (AMD EPYC).", "r²SCAN+rVV10 relaxations in our DFT code, with searches for lower electronic states, 10 runs (64 to 65 atoms): 48 to 373 s each on 16 vCPUs (AMD EPYC, Intel Xeon).", "a search for resting places and paths, by the learned potential PET-MAD-S 1.6 (65 atoms): 416 s on 8 vCPUs (AMD EPYC).", "r²SCAN+rVV10 climbing elastic band in our DFT code, with a search for lower electronic states at its top, 2 runs (65 atoms): 860 to 946 s each on 16 vCPUs (AMD EPYC, Intel Xeon).", "single points in our DFT code, with searches for lower electronic states, by r²SCAN+rVV10, rev-vdW-DF2, RPBE, 6 runs (1 to 65 atoms): 32 to 755 s each on 16 vCPUs (AMD EPYC, AMD EPYC 9755).", "HSE06+rVV10 single point in our DFT code, started from r²SCAN+rVV10's, with searches for lower electronic states, 5 runs (1 to 65 atoms): 14 to 33 s each on one H200.", "single points in our DFT code, with searches for lower electronic states, by r²SCAN+rVV10 (64 atoms): 93 s on 16 vCPUs (Intel Xeon).", "r²SCAN+rVV10 relaxation of the solid metal in our DFT code (1 atoms): 7 s on 8 vCPUs (AMD EPYC)."]}